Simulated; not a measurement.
{"material": "amorphous Si₉₅Zr₅ oxynitride with 59% N", "nominal_atomic_percent": {"N": 35.81, "O": 24.89, "Si": 37.34, "Zr": 1.97}, "how_its_cells_were_made": "The learned potential PET-MAD-S 1.6 cooled 6 melts of about 100 atoms (starting temperature 3600 to 4300 K) at 79 to 94 K/ps, with its pressure corrected to DFT's, to 45% of their starting temperature, and then to 300 K in a few ps. VASP, in r²SCAN+rVV10 without spin, then relaxed each glass's atoms and volume at 0 K. Springs kept the hot anions from pairing. So fast a quench leaves more disorder than a real glass has, and the composition may really crystallise or unmix.", "cell": "Number 1 of 6. One cell's values scatter about the glass's.", "atoms_in_the_cell": {"N": 36, "O": 24, "Si": 37, "Zr": 2}, "structure": {"method": "A learned potential's quench, last relaxed in r²SCAN+rVV10 by our DFT code.", "cubic_cell_side_angstrom": 10.689, "positions_angstrom": {"N": [[5.23, 9.33, 0.79], [8.71, 0.27, 5.04], [2.39, 0.45, 8.11], [4.93, 4.87, 9.37], [6.52, 1.14, 0.32], [5.19, 10.43, 8.92], [6.54, 2.32, 2.88], [1.34, 2.25, 2.09], [3.01, 8.73, 4.7], [4.19, 0.91, 2.23], [9.52, 5.83, 0.61], [9.69, 9.44, 3.13], [3.6, 2.89, 9.24], [0.28, 9.66, 5.71], [0.87, 7.46, 6.73], [9.01, 1.47, 2.69], [1.1, 5.12, 5.21], [0.82, 2.07, 9.01], [2.91, 4.56, 0.87], [4.09, 5.61, 3.5], [0.98, 5.15, 2.41], [5.47, 8.01, 3.12], [5.34, 7.14, 5.67], [7.8, 8.23, 4.31], [0.28, 3.85, 0.04], [9.22, 4.04, 8.97], [10.5, 9.83, 8.56], [9.73, 10.17, 0.73], [6.99, 10.44, 2.74], [4.95, 6.44, 0.87], [9.63, 6.24, 3.33], [8.86, 8.51, 6.53], [5.18, 3.35, 1.17], [1.73, 9.99, 2.22], [9.39, 5.68, 6.58], [3.08, 7.56, 1.94]], "O": [[8.91, 8.06, 9.9], [1.03, 7.86, 3.81], [6.93, 5.89, 3.87], [3.34, 8.92, 9.47], [10.07, 3.53, 3.74], [0.55, 1.3, 4.34], [6.67, 1.69, 5.29], [2.6, 0.95, 0.12], [5.38, 3.16, 7.02], [8.06, 3.35, 6.61], [0.35, 7.8, 1.32], [10.56, 1.32, 6.84], [6.99, 1.62, 8.16], [3.82, 2.97, 3.91], [7.12, 5.55, 7.66], [8.07, 3.48, 0.71], [3.46, 4.67, 6.91], [0.89, 4.77, 7.96], [3.88, 9.11, 6.99], [5.66, 7.68, 9.28], [7.26, 5.99, 10.25], [5.6, 9.77, 5.06], [7.83, 7.5, 1.7], [7.9, 10.29, 9.38]], "Si": [[8.09, 6.91, 3.22], [10.33, 0.59, 5.44], [5.38, 6.56, 4.07], [5.68, 6.22, 10.03], [0.4, 5.74, 6.68], [6.78, 2.66, 1.19], [3.61, 10.01, 8.26], [8.47, 4.62, 7.54], [1.42, 8.37, 5.33], [4.73, 7.95, 1.62], [3.57, 5.86, 1.83], [6.62, 0.59, 9.33], [2.45, 0.83, 1.74], [7.59, 1.32, 3.93], [2.36, 8.56, 3.08], [4.93, 9.01, 9.84], [0.13, 9.32, 1.86], [4.82, 2.49, 2.72], [9.1, 9.27, 4.85], [0.04, 5.0, 3.88], [4.17, 3.86, 10.58], [0.64, 0.65, 8.1], [10.57, 2.12, 3.1], [6.46, 9.17, 3.82], [9.3, 9.65, 9.83], [2.45, 1.67, 9.36], [8.78, 10.55, 2.17], [0.24, 3.68, 9.01], [9.28, 4.28, 10.67], [8.35, 6.95, 0.24], [4.37, 3.94, 8.04], [5.63, 0.17, 1.49], [10.56, 6.34, 1.84], [10.4, 8.76, 7.16], [1.39, 3.87, 1.31], [6.78, 2.38, 6.75], [4.48, 8.64, 5.59]], "Zr": [[7.57, 6.94, 6.3], [3.12, 4.51, 4.98]]}}, "density": {"method": "The volume that VASP's r²SCAN+rVV10 gave after the learned potential's quench.", "known_error": "It was 4% from the measured density (root mean square) in 45 oxide glasses and dense films.", "g_per_cm3": 2.87}, "thermal_conductivity": {"method": "Calculated by the harmonic theory of Allen and Feldman, in r²SCAN+rVV10 without spin, by our plane-wave PAW DFT code. That relaxed the cell's atoms again at its volume, to 0.003 eV/Å, and found its force constants by perturbation theory, at 500 eV and Γ. They were interpolated to 4×4×4 wavevectors, with the long-ranged forces of the Born charges. A mode's diffusivity sums its couplings to the others by the heat flux, and we gave that sum's delta function a Gaussian's standard deviation of 1.7 meV, which is four spacings of the lower half of the modes. The modes have Bose–Einstein statistics, and the structure is frozen at every temperature. Anharmonicity, the long free paths of sound waves, any electrons' heat and a film's interfaces are left out.", "known_error": "It usually reads low, and it failed its check on films. For about 55 bulk oxide glasses at room temperature, it gave a median 0.8 of the measured value, and 0.65 to 1.1 for eight in ten. About a quarter of those were measured as diffusivities, which we multiplied by our own heat capacities. For 19 oxide and nitride films the median was 0.8 too, but that range was 0.5 to 1.6, and it predicted the changes between one laboratory's films no better than assuming none. In–Zn and In–Ga–Zn oxides read 0.45 to 0.75, and no oxide of Hf or Zr could be checked. Other temperatures are nearly unchecked, and the cold values can be much lower still, as Si₃N₄'s was at 100 K.", "at_300_k_w_per_m_k": 1.09, "along_x_y_and_z_at_300_k_w_per_m_k": [1.11, 1.06, 1.1], "by_temperature_w_per_m_k": {"100 K": 0.427, "150 K": 0.666, "200 K": 0.849, "250 K": 0.986, "300 K": 1.09, "400 K": 1.24, "500 K": 1.32, "600 K": 1.38}}, "dielectric_response": {"method": "Perturbation theory in r²SCAN+rVV10 by our DFT code, on a shifted 2×2×2 mesh, with the ions' part from the harmonic modes at Γ. One soft mode can dominate that part in a cell.", "known_error": "These weren't themselves checked against measurements. In 356 oxide cells both constants were a median 2% above those of a method in VASP, whose static constant erred by about 25% against measured oxides. That one was 1.6 to 1.8 times too high for five of nine films with much La or Zr, and only 0.4 to 0.6 of the four highest measured constants, those of Nb₂O₅, SrTa₂O₆, LaLuO₃ and a bismuth borate.", "electronic_dielectric_constant": 3.36, "static_dielectric_constant": 6.89, "mean_born_charges_e": {"N": -2.29, "O": -1.92, "Si": 3.23, "Zr": 4.4}}, "run_times": ["r²SCAN+rVV10 relaxation, perturbation theory with a field and Allen–Feldman sums in our DFT code (99 atoms): 408 s on 16 vCPUs (AMD EPYC)."]}